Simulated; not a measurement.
{"formula": "LaAgW2O8", "space_group": "C2/m", "property": "spin–orbit splittings at the band edges", "method": {"name": "r²SCAN with spin–orbit coupling", "program": "dft", "known_error": "In our tests on 11 semiconductors with no atom heavier than tellurium, r²SCAN's split-off energies were typically 5% under the measured ones (in Carrier and Wei, arXiv:cond-mat/0403409), while its gaps are usually too narrow, and its spin splittings have had only one test against measurement (Sakano et al., arXiv:1205.3005)."}, "notes": ["The bands, and so the gap, were made self-consistent with spin–orbit coupling, with no atom moved.", "The crystal has an inversion, which with time reversal keeps every level twofold, so no band's spins are split.", "Coordinates of k are in the reciprocal axes of the conventional cell.", "The remaining notes are on the crystal's structure and ground state.", "r²SCAN puts Cu's and Ag's filled d levels too high, so such a compound's gap is typically 0.8 to 1.5 eV too narrow, and can close."], "structure": {"cell": {"a": 10.297, "b": 11.145, "c": 7.402, "beta": 128.67}, "sites": [["Ag", "4i", 0.197, 0, 0.5143], ["La", "4g", 0, 0.1983, 0], ["W", "4h", 0, 0.3389, 0.5], ["W", "4i", 0.2892, 0, 0.0262], ["O", "4i", 0.0609, 0, 0.8595], ["O", "4i", 0.4817, 0, 0.6635], ["O", "8j", 0.0516, 0.2416, 0.3652], ["O", "8j", 0.1799, 0.3765, 0.095], ["O", "8j", 0.2204, 0.3799, 0.756]], "relaxed_in": "r²SCAN", "starting_structure": "a guess, made by putting other elements into another crystal's structure, and relaxing or resizing it with learned potentials"}, "values": {"r²SCAN_gap_without_the_coupling_eV": 3.25, "r²SCAN_gap_with_the_coupling_eV": 3.18, "valence_top_at": "Γ", "conduction_bottom_at": "near k = (0.29, 0, 0.17)", "valence_spin_splitting_meV": 0, "valence_spin_splitting_coefficient_α_eV_Å": 0, "conduction_spin_splitting_meV": 0, "conduction_spin_splitting_coefficient_α_eV_Å": 0}, "ground_state": {"method": "r²SCAN", "program": "dft", "energy_above_hull_meV_per_atom": 0, "magnetic_order": "none"}, "notes_on_the_results": {"notes": ["Without the coupling, neither edge is a threefold level that lies clear of the other bands, so no split-off energy is given."]}, "run_times": {"this_property": ["r²SCAN+SOC single point with band energies (24 atoms, 3×3×3 k-mesh, with a search for the band edges over many further k-points): 25 s on 16 vCPUs (AMD EPYC)."]}}